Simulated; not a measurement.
{"formula": "LiFe2Br6", "space_group": "C2/c", "property": "refractive index and optical absorption", "method": {"name": "r²SCAN+U+rVV10 by independent particles, moved to HSE06's gap, without excitons, local fields, phonons or spin–orbit coupling", "program": "dft", "known_error": "We have no test on magnets, and in our tests on 54 other crystals with direct gaps over 1.2 eV, it missed the refractive index measured below the gap by 3% on average."}, "notes": ["In a magnet one shift for all transitions is crude, and those within an ion's own shell, which colour many such crystals, are missing.", "The onsets share the error of HSE06's gap. In our tests on 44 magnetic insulators of 3d metals, HSE06 missed the measured gap, mostly an edge of absorption, by 0.7 eV on average, and was usually too wide.", "Coordinates of k are in the reciprocal axes of the conventional cell.", "The remaining notes are on the crystal's structure and ground state.", "In our tests on five chlorides and bromides, the gap in r²SCAN with a U was up to 1.5 eV too narrow.", "r²SCAN+U+rVV10 can choose the wrong magnetic order, or give one to a crystal that really has none."], "caution": "The crystal's structure or ground state is in some doubt; see the notes after the results.", "structure": {"cell": {"a": 9.638, "b": 9.142, "c": 13.19, "beta": 111.12}, "sites": [["Li", "4e", 0, 0.2152, 0.25], ["Fe", "8f", 0.224, 0.1305, 0.916], ["Br", "8f", 0.0638, 0.3376, 0.9155], ["Br", "8f", 0.1117, 0.094, 0.4307], ["Br", "8f", 0.2164, 0.3715, 0.243]], "relaxed_in": "r²SCAN+U+rVV10 (U = 2.5 eV on Fe)", "starting_structure": "a guess, made by putting other elements into another crystal's structure, and relaxing or resizing it with learned potentials"}, "values": {"refractive_index_at_long_wavelengths": 1.98, "electronic_permittivity": 3.92, "refractive_index_at_589_nm": 0.7, "refractive_index_at_589_nm_by_polarisation": {"along b": 0.09, "nearly perpendicular to the ab plane": 0.07, "at 7° from a": 1.96}, "birefringence_at_long_wavelengths": 0.176, "birefringence_at_589_nm": 1.893, "abbe_number": null, "onset_of_direct_absorption_at_1_per_μm_eV": 1.96, "onset_above_band_gap_eV": 0.01, "onset_of_direct_absorption_at_10_per_μm_eV": 1.96, "direct_absorption_at_589_nm_per_μm": null, "efficiency_of_an_ideal_solar_cell_0.5_μm_thick_by_direct_absorption_percent": 20.9}, "ground_state": {"method": "r²SCAN+U+rVV10", "program": "dft", "energy_above_hull_meV_per_atom": 75, "magnetic_order": "antiferromagnetic"}, "notes_on_the_results": {"notes": ["Every transition is moved up by 0.54 eV, which makes the least direct gap 1.96 eV, as in HSE06. That is also its band gap.", "The transition across r²SCAN+U+rVV10's least direct gap, at the zone-boundary point k = (0, 0, 0.5), is weak: its Kane energy 2|p|²/m is 0.33 eV, as a mean over polarisations. No transition at that point up to 3.0 eV higher has a mean Kane energy of 1 eV. But absorption is strong just above that gap, so the transition across the least direct gap doesn't describe the edge.", "The polarisations' onsets lie close together: their spread, from where one reaches 1 per μm to where all do, is 0.04 eV.", "Up to 9 eV, the mean ε₂, smoothed by 0.1 eV, has peaks of 4.6 at 2.0 eV, 2.3 at 4.2 eV, 1.4 at 5.8 eV and 1.9 at 7.0 eV.", "Light of 589 nm lies above the direct gap, so the index there is the real part of a complex one, which we haven't tested and which can change fast with the wavelength. The mean index doesn't rise from 656 nm to 486, where it is 2.71 and 1.85, so it has no Abbe number.", "The mean indices, the absorption, its onsets and the efficiency are from n and k averaged over the three principal polarisations, whose permittivities are the eigenvalues of the complex tensor. The electronic permittivity is the mean of those eigenvalues in the static limit, and so needn't be the mean index squared. At 589 nm the three polarisations have indices of 0.07, 0.09 and 1.96, and coefficients 4πk/λ of 34, 35 and 0.07 per μm. Where the polarisations differ much, a real film or powder can be far from their mean, depending on its grains' size and orientation. For the first polarisation, ε₁ is negative, and a flat face would reflect 93% of the light, so the coefficient says how fast light dies away inside the crystal, and not how much of a beam is absorbed. For the second polarisation, ε₁ is negative, and a flat face would reflect 91% of the light, so the coefficient says how fast light dies away inside the crystal, and not how much of a beam is absorbed. No mean absorption is given at that wavelength, since at least one polarisation both absorbs and has a negative ε₁, with a reflectance of over 90%, so its coefficient is no fair measure of its absorption. Strong transitions at lower photon energies push at least one polarisation's ε₁ near or below zero there. Local fields and those transitions' lifetimes would move and weaken that resonance, so the values at this wavelength are only rough.", "Sunlight (AM1.5G) offers 15.5 mA/cm² above the band gap of 1.96 eV, of which a film 500 nm thick on a mirror, with no reflection at its front, absorbs 13.7. With only the radiative loss of a perfect absorber with that gap, a film's efficiency would be 20.9%.", "The remaining notes are on the crystal's structure and ground state.", "The crystal's relaxation moved far from the starting structure."]}, "run_times": {"this_property": ["HSE06 single point with band energies (18 atoms, 18 k-points, bands at 6 k-points, spin-polarised): 69 s on 16 vCPUs (Intel Xeon).", "r²SCAN+U+rVV10 single point with independent-particle optics (18 atoms, 75 k-points, 192 bands, k·p interpolation between the k-points, spin-polarised): 2.8 min on 16 vCPUs (Intel Xeon).", "r²SCAN+U+rVV10 single point with independent-particle optics (18 atoms, 75 k-points, 1 k-point for the optics, 49 empty bands, spin-polarised): 2.7 min on 16 vCPUs (Intel Xeon).", "Together these used 1.8 vCPU-hours."]}}